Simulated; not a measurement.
{"series": "Core levels of the products of the adsorption of AlMe3 on hydroxylated amorphous oxides", "what_changes": "the oxide", "about": "These values are gathered from the members' own records, and the series may have further members that aren't given here. A pair of members is compared in the methods that have both. The methods disagree on it if two put it in opposite orders, each by more than any stated margin, and it's otherwise too close to tell if one is within that margin. Signs are counted likewise. A percentage is null where the mean size is within the margin. Agreement between methods doesn't show that they're right.", "quantities": [{"quantity": "Al 2p3/2 binding energy from the clean face's vacuum level, in eV", "methods_and_checks": ["Plane-wave PAW DFT in VASP 6.6.1, as the difference of total energies with and without a core hole, corrected on a surface for the hole's periodic images. Each functional takes the same structure, which r²SCAN+rVV10 in our DFT code relaxed, mostly from a learned potential's proposal. Each element's binding energies are tied to one measured line, so the functionals' agreement on their size shows little, and it's their changes between members that test them. The runs have a frozen core, and on our test molecules r²SCAN's 2p shifts of Al, Si, P and S were on average 6 to 7% larger than all-electron PySCF's, by up to 0.6 eV, and some metals' were off by as large a share or more. A small shift whose initial- and final-state parts nearly cancel can be off by a larger one. A member with unlike atoms of an element gives the sort that its note names. Unless the quantity names an element, that atom can be of another element from one member to the next, as the one that binds comes first. Outside metals each face has its own zero, its vacuum level, so a change of binding energy between faces includes that of their potentials, and spectra wouldn't show it as it stands. Members can differ in their site and coverage, and their own records have the known errors."], "members": [{"member": "amorphous Al₂O₃ with 7.2 OH per nm²", "note": "2p3/2 of Al in C2H6Al, bonded to 2 C, and to 2 O of the surface; its sort is unchecked against measurements", "r²SCAN": 78.35, "HSE06": 78.31, "PBEsol": 78.19}, {"member": "amorphous SiO₂ with 4.1 OH per nm²", "note": "2p3/2 of Al in C2H6Al, bonded to 2 C, and to 2 O of the surface; its sort is unchecked against measurements", "r²SCAN": 79.1, "HSE06": 79.07, "PBEsol": 78.96}, {"member": "amorphous InGaZnO₄ with 6.9 OH per nm²", "note": "2p3/2 of Al in C2H6Al, bonded to 2 C, and to 2 O of the surface; its sort is unchecked against measurements", "r²SCAN": 77.83, "HSE06": 77.82, "PBEsol": 77.67}], "agreement": {"margin": 0.1, "all methods": {"on_each_member's_sign": {"agree": 3, "disagree": 0}, "on_each_pair's_order": {"agree": 3, "disagree": 0}}, "HSE06 against r²SCAN": {"on_each_member's_sign": {"agree": 3, "disagree": 0}, "on_each_pair's_order": {"agree": 3, "disagree": 0}, "mean_difference": -0.0267, "mean_absolute_difference_as_percent_of_the_mean_size": 0.0, "mean_absolute_difference_in_changes_between_members_as_percent_of_their_mean_size": 2.4}, "PBEsol against r²SCAN": {"on_each_member's_sign": {"agree": 3, "disagree": 0}, "on_each_pair's_order": {"agree": 3, "disagree": 0}, "mean_difference": -0.153, "mean_absolute_difference_as_percent_of_the_mean_size": 0.2, "mean_absolute_difference_in_changes_between_members_as_percent_of_their_mean_size": 1.6}}}, {"quantity": "shift from free AlMe3's Al bonded to 3 C, in eV", "methods_and_checks": ["Plane-wave PAW DFT in VASP 6.6.1, as the difference of total energies with and without a core hole, corrected on a surface for the hole's periodic images. Each functional takes the same structure, which r²SCAN+rVV10 in our DFT code relaxed, mostly from a learned potential's proposal. Each element's binding energies are tied to one measured line, so the functionals' agreement on their size shows little, and it's their changes between members that test them. The runs have a frozen core, and on our test molecules r²SCAN's 2p shifts of Al, Si, P and S were on average 6 to 7% larger than all-electron PySCF's, by up to 0.6 eV, and some metals' were off by as large a share or more. A small shift whose initial- and final-state parts nearly cancel can be off by a larger one. A member with unlike atoms of an element gives the sort that its note names. Unless the quantity names an element, that atom can be of another element from one member to the next, as the one that binds comes first. Outside metals each face has its own zero, its vacuum level, so a change of binding energy between faces includes that of their potentials, and spectra wouldn't show it as it stands. Members can differ in their site and coverage, and their own records have the known errors."], "members": [{"member": "amorphous Al₂O₃ with 7.2 OH per nm²", "note": "2p3/2 of Al in C2H6Al, bonded to 2 C, and to 2 O of the surface; counted from free AlMe3's Al bonded to 3 C; its sort is unchecked against measurements", "r²SCAN": -0.99, "HSE06": -0.99, "PBEsol": -1.13}, {"member": "amorphous SiO₂ with 4.1 OH per nm²", "note": "2p3/2 of Al in C2H6Al, bonded to 2 C, and to 2 O of the surface; counted from free AlMe3's Al bonded to 3 C; its sort is unchecked against measurements", "r²SCAN": -0.24, "HSE06": -0.24, "PBEsol": -0.36}, {"member": "amorphous InGaZnO₄ with 6.9 OH per nm²", "note": "2p3/2 of Al in C2H6Al, bonded to 2 C, and to 2 O of the surface; counted from free AlMe3's Al bonded to 3 C; its sort is unchecked against measurements", "r²SCAN": -1.51, "HSE06": -1.48, "PBEsol": -1.65}], "agreement": {"margin": 0.1, "all methods": {"on_each_member's_sign": {"agree": 3, "disagree": 0}, "on_each_pair's_order": {"agree": 3, "disagree": 0}}, "HSE06 against r²SCAN": {"on_each_member's_sign": {"agree": 3, "disagree": 0}, "on_each_pair's_order": {"agree": 3, "disagree": 0}, "mean_difference": 0.01, "mean_absolute_difference_as_percent_of_the_mean_size": 1.1, "mean_absolute_difference_in_changes_between_members_as_percent_of_their_mean_size": 2.4}, "PBEsol against r²SCAN": {"on_each_member's_sign": {"agree": 3, "disagree": 0}, "on_each_pair's_order": {"agree": 3, "disagree": 0}, "mean_difference": -0.133, "mean_absolute_difference_as_percent_of_the_mean_size": 14.6, "mean_absolute_difference_in_changes_between_members_as_percent_of_their_mean_size": 1.6}}}, {"quantity": "C 1s binding energy from the clean face's vacuum level, in eV", "methods_and_checks": ["Plane-wave PAW DFT in VASP 6.6.1, as the difference of total energies with and without a core hole, corrected on a surface for the hole's periodic images. Each functional takes the same structure, which r²SCAN+rVV10 in our DFT code relaxed, mostly from a learned potential's proposal. Each element's binding energies are tied to one measured line, so the functionals' agreement on their size shows little, and it's their changes between members that test them. The runs have a frozen core, and on our test molecules r²SCAN's 2p shifts of Al, Si, P and S were on average 6 to 7% larger than all-electron PySCF's, by up to 0.6 eV, and some metals' were off by as large a share or more. A small shift whose initial- and final-state parts nearly cancel can be off by a larger one. A member with unlike atoms of an element gives the sort that its note names. Unless the quantity names an element, that atom can be of another element from one member to the next, as the one that binds comes first. Outside metals each face has its own zero, its vacuum level, so a change of binding energy between faces includes that of their potentials, and spectra wouldn't show it as it stands. Members can differ in their site and coverage, and their own records have the known errors."], "members": [{"member": "amorphous Al₂O₃ with 7.2 OH per nm²", "note": "1s of C in CH3, bonded to 3 H, and to Al of the surface; its sort is unchecked against measurements", "r²SCAN": 287.64, "HSE06": 287.69, "PBEsol": 287.73}, {"member": "amorphous SiO₂ with 4.1 OH per nm²", "note": "1s of C in CH3, bonded to 3 H, and to Si of the surface; its sort is unchecked against measurements", "r²SCAN": 290.57, "HSE06": 290.62, "PBEsol": 290.6}, {"member": "amorphous InGaZnO₄ with 6.9 OH per nm²", "note": "1s of C in CH3, bonded to 3 H, and to Ga of the surface; its sort is unchecked against measurements", "r²SCAN": 288.5, "HSE06": 288.56, "PBEsol": 288.51}], "agreement": {"margin": 0.1, "all methods": {"on_each_member's_sign": {"agree": 3, "disagree": 0}, "on_each_pair's_order": {"agree": 3, "disagree": 0}}, "HSE06 against r²SCAN": {"on_each_member's_sign": {"agree": 3, "disagree": 0}, "on_each_pair's_order": {"agree": 3, "disagree": 0}, "mean_difference": 0.0533, "mean_absolute_difference_as_percent_of_the_mean_size": 0.0, "mean_absolute_difference_in_changes_between_members_as_percent_of_their_mean_size": 0.3}, "PBEsol against r²SCAN": {"on_each_member's_sign": {"agree": 3, "disagree": 0}, "on_each_pair's_order": {"agree": 3, "disagree": 0}, "mean_difference": 0.0433, "mean_absolute_difference_as_percent_of_the_mean_size": 0.0, "mean_absolute_difference_in_changes_between_members_as_percent_of_their_mean_size": 2.7}}}, {"quantity": "shift from free AlMe3's C bonded to 3 H and Al, in eV", "methods_and_checks": ["Plane-wave PAW DFT in VASP 6.6.1, as the difference of total energies with and without a core hole, corrected on a surface for the hole's periodic images. Each functional takes the same structure, which r²SCAN+rVV10 in our DFT code relaxed, mostly from a learned potential's proposal. Each element's binding energies are tied to one measured line, so the functionals' agreement on their size shows little, and it's their changes between members that test them. The runs have a frozen core, and on our test molecules r²SCAN's 2p shifts of Al, Si, P and S were on average 6 to 7% larger than all-electron PySCF's, by up to 0.6 eV, and some metals' were off by as large a share or more. A small shift whose initial- and final-state parts nearly cancel can be off by a larger one. A member with unlike atoms of an element gives the sort that its note names. Unless the quantity names an element, that atom can be of another element from one member to the next, as the one that binds comes first. Outside metals each face has its own zero, its vacuum level, so a change of binding energy between faces includes that of their potentials, and spectra wouldn't show it as it stands. Members can differ in their site and coverage, and their own records have the known errors."], "members": [{"member": "amorphous Al₂O₃ with 7.2 OH per nm²", "note": "1s of C in CH3, bonded to 3 H, and to Al of the surface; counted from free AlMe3's C bonded to 3 H and Al; its sort is unchecked against measurements", "r²SCAN": -1.82, "HSE06": -1.78, "PBEsol": -1.81}, {"member": "amorphous SiO₂ with 4.1 OH per nm²", "note": "1s of C in CH3, bonded to 3 H, and to Si of the surface; counted from free AlMe3's C bonded to 3 H and Al; its sort is unchecked against measurements", "r²SCAN": 1.11, "HSE06": 1.14, "PBEsol": 1.05}, {"member": "amorphous InGaZnO₄ with 6.9 OH per nm²", "note": "1s of C in CH3, bonded to 3 H, and to Ga of the surface; counted from free AlMe3's C bonded to 3 H and Al; its sort is unchecked against measurements", "r²SCAN": -0.95, "HSE06": -0.92, "PBEsol": -1.03}], "agreement": {"margin": 0.1, "all methods": {"on_each_member's_sign": {"agree": 3, "disagree": 0}, "on_each_pair's_order": {"agree": 3, "disagree": 0}}, "HSE06 against r²SCAN": {"on_each_member's_sign": {"agree": 3, "disagree": 0}, "on_each_pair's_order": {"agree": 3, "disagree": 0}, "mean_difference": 0.0333, "mean_absolute_difference_as_percent_of_the_mean_size": 2.6, "mean_absolute_difference_in_changes_between_members_as_percent_of_their_mean_size": 0.3}, "PBEsol against r²SCAN": {"on_each_member's_sign": {"agree": 3, "disagree": 0}, "on_each_pair's_order": {"agree": 3, "disagree": 0}, "mean_difference": -0.0433, "mean_absolute_difference_as_percent_of_the_mean_size": 3.9, "mean_absolute_difference_in_changes_between_members_as_percent_of_their_mean_size": 3.1}}}, {"quantity": "shift from the substrate's own line, of a surface atom that the species has changed, in eV", "methods_and_checks": ["Plane-wave PAW DFT in VASP 6.6.1, as the difference of total energies with and without a core hole, corrected on a surface for the hole's periodic images. Each functional takes the same structure, which r²SCAN+rVV10 in our DFT code relaxed, mostly from a learned potential's proposal. Each element's binding energies are tied to one measured line, so the functionals' agreement on their size shows little, and it's their changes between members that test them. The runs have a frozen core, and on our test molecules r²SCAN's 2p shifts of Al, Si, P and S were on average 6 to 7% larger than all-electron PySCF's, by up to 0.6 eV, and some metals' were off by as large a share or more. A small shift whose initial- and final-state parts nearly cancel can be off by a larger one. A member with unlike atoms of an element gives the sort that its note names. Unless the quantity names an element, that atom can be of another element from one member to the next, as the one that binds comes first. Outside metals each face has its own zero, its vacuum level, so a change of binding energy between faces includes that of their potentials, and spectra wouldn't show it as it stands. Members can differ in their site and coverage, and their own records have the known errors."], "members": [{"member": "amorphous Al₂O₃ with 7.2 OH per nm²", "note": "2p3/2 of surface Al bonded to 4 O, and to C of the species; its sort is unchecked against measurements", "r²SCAN": -0.26, "HSE06": -0.25, "PBEsol": -0.23}, {"member": "amorphous SiO₂ with 4.1 OH per nm²", "note": "1s of surface O bonded to Si, and to Al of the species; its sort is unchecked against measurements", "r²SCAN": -1.6, "HSE06": -1.61, "PBEsol": -1.55}, {"member": "amorphous InGaZnO₄ with 6.9 OH per nm²", "note": "2p3/2 of surface Ga bonded to 3 O, and to C of the species; its sort is unchecked against measurements", "r²SCAN": -0.11, "HSE06": -0.14, "PBEsol": -0.05}], "agreement": {"margin": 0.1, "all methods": {"on_each_member's_sign": {"agree": 2, "disagree": 0, "too_close_to_tell": 1}, "on_each_pair's_order": {"agree": 3, "disagree": 0}}, "HSE06 against r²SCAN": {"on_each_member's_sign": {"agree": 3, "disagree": 0}, "on_each_pair's_order": {"agree": 3, "disagree": 0}, "mean_difference": -0.01, "mean_absolute_difference_as_percent_of_the_mean_size": 2.5, "mean_absolute_difference_in_changes_between_members_as_percent_of_their_mean_size": 2.7}, "PBEsol against r²SCAN": {"on_each_member's_sign": {"agree": 2, "disagree": 0, "too_close_to_tell": 1}, "on_each_pair's_order": {"agree": 3, "disagree": 0}, "mean_difference": 0.0467, "mean_absolute_difference_as_percent_of_the_mean_size": 7.1, "mean_absolute_difference_in_changes_between_members_as_percent_of_their_mean_size": 2.0}}}]}